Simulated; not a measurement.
{"formula": "LiCeTiO4", "space_group": "P4/nmm", "property": "magnetic ordering temperature, exchange couplings and magnons", "method": {"name": "r²SCAN+U (U = 1 eV on Ce and 1.4 eV on Ti) fit to collinear orders' energies, with a classical Monte Carlo", "program": "The DFT code and UppASD 6.0.2", "known_error": "Our tests had too few crystals with such spins to give its error."}, "notes": ["These values belong to the calculated collinear order, which may well not be the real one, and another order would have others.", "The couplings are from the energies of collinear orders, with the relaxed crystal held. 11 runs were made, in cells of up to 28 atoms. The k-meshes have 60 to 128 points. The order's distortion, which is averaged out of the structure, is left out of these runs too. It lowers the calculated order, so the model can understate that order's stability and its ordering temperature.", "The Curie–Weiss temperature is much rougher than an ordering temperature, and can have the wrong sign where couplings compete.", "With the same couplings, quantum spins S would have mean-field and Curie–Weiss temperatures (S + 1)/S times as large as these classical ones.", "With a U the couplings and magnons may still be too strong. Classical spins order too low, which can hide that in the temperature.", "The remaining notes are on the crystal's structure and ground state.", "In our tests on UO₂, CeO₂ and CeF₃, the gap in r²SCAN+U was about 1 to 3 eV too narrow (against the measured gaps in Chen and Kaltsoyannis, J. Phys. Chem. C 126, 11426, 2022; Lukens et al., Chemical Science, 2023; and Itoh et al., Journal of Luminescence, 2009).", "r²SCAN+U can choose the wrong magnetic order, or give one to a crystal that really has none."], "caution": "Some of these results are doubtful; see the notes after them.", "values": {"curie_temperature_K": null}, "structure": {"origin_choice": 2, "cell": {"a": 3.729, "c": 12.239}, "sites": [["Li", "2a", 0.75, 0.25, 0], ["Ce", "2c", 0.25, 0.25, 0.3832], ["Ti", "2c", 0.25, 0.25, 0.7943], ["O", "2c", 0.25, 0.25, 0.5753], ["O", "2c", 0.25, 0.25, 0.9399], ["O", "4f", 0.75, 0.25, 0.2463]], "relaxed_in": "r²SCAN+U (U = 1 eV on Ce and 1.4 eV on Ti)", "starting_structure": "a calculated one, made by putting other elements into a structure from the Materials Project or the Crystallography Open Database and relaxing it with the learned potential PET-OMat"}, "ground_state": {"method": "r²SCAN+U", "program": "dft", "energy_above_hull_meV_per_atom": 30, "magnetic_order": "ferromagnetic", "kind_of_order_is_decided_in_this_method": false}, "notes_on_the_results": {"notes": ["Because of the f moments of Ce, none of the figures below is given as a value.", "They are fitted to E = −Σ J e·e over pairs of unit vectors, so a positive J favours parallel spins. There are 4 couplings, out to 9.7 Å, which take in those of longer bonds. Of the couplings, 2 are too small to tell from none, and taken as none. The fit has no separate term for 2 bonds within that reach, the shortest at 6.55 Å, so their couplings are either missing or taken in by others. The model lacks a coupling between spins two steps apart along a row of neighbours, at 7.5 Å, which no order in a merely doubled cell can show. The fit misses the energies by 0.01 meV per spin, where those energies span 0.59 meV per spin. The spins are Ce 1.0 μB, by the orders' net moments. Spin–orbit coupling is left out, and the functional describes the f moments of Ce badly, so what follows may be far from the truth.", "The chief couplings in meV, each with the first atom's number of such neighbours: Ce–Ce +0.12 (4 at 3.73 Å), +0.04 (4 at 3.89 Å).", "All of one atom's couplings add up to: Ce +0.66 meV.", "In the model this order is stable against every small turn, so no spiral, canting or other order lies lower. But the coupling that the model lacks, two steps along a row, can turn such an order into a spiral, and usually lowers the ordering temperature. So a spiral isn't ruled out for the crystal.", "In a classical Monte Carlo (UppASD) it orders at 1.5 K, against 2.6 K in mean field. In one direction its order has next to no stiffness, since its layers or chains are hardly coupled or since couplings cancel, and a lone layer or chain of such spins never quite orders. So the Monte Carlo's figure is only an estimate: the temperature at which the order spreads across the finite sample that was simulated, or across one of its layers. Whether and where the real crystal orders would depend on its anisotropy and on quantum fluctuations, which are left out. The Curie–Weiss temperature is +2.6 K for these classical spins.", "Magnons, by UppASD's linear spin-wave theory without anisotropy: their band is 2.3 meV wide, and some spins twist almost freely, at least in one direction, so no stiffness is given for the long waves.", "The remaining notes are on the crystal's structure and ground state.", "The magnetic order is undecided, since the lowest states are too close to rank with confidence.", "An order of the f orbitals strains the crystal by up to 0.3%, which is averaged out in the structure that is given."]}, "run_times": {"this_property": ["r²SCAN+U single point, 7 runs (spin-polarised): from 2.2 min (14 atoms, 128 k-points) to 8.9 min (28 atoms, 64 k-points) on 4 vCPUs (Intel Xeon), summing to 36 min.", "r²SCAN+U single point, 4 runs (28 atoms, spin-polarised): from 85 s to 2.6 min (both of those: 60 k-points) on 16 vCPUs (Intel Xeon), summing to 7.5 min.", "UppASD, classical Heisenberg Monte Carlo temperature scan with the model's ground state and spin waves (2 spins and 8 couplings per cell, supercells of some thousands of spins): 20 s on 16 vCPUs (Intel Xeon).", "Together these used 4.5 vCPU-hours."]}}